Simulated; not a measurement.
{"formula": "PbLuCuSe3", "space_group": "Cmcm", "property": "refractive index and optical absorption", "method": {"name": "r²SCAN with spin–orbit coupling, by independent particles, with the shift that would give HSE06's gap without the coupling, and without excitons, local fields or phonons", "program": "dft", "known_error": "In our tests it missed 15 measured gaps of compounds of Tl, Pb or Bi by 0.4 eV on average, mostly too low, and eight refractive indices were 4% too high."}, "notes": ["Each transition is smeared by 0.1 eV, which limits how well an onset is placed.", "The remaining notes are on the crystal's structure and ground state.", "r²SCAN puts Cu's and Ag's filled d levels too high, so such a compound's gap is typically 0.6 to 1.1 eV too narrow, and can close.", "With spin–orbit coupling a gap in r²SCAN is usually too narrow, so it needn't be nearer the real one than the gap without."], "caution": "Some of these results are doubtful; see the notes after them.", "structure": {"cell": {"a": 4.012, "b": 13.524, "c": 10.418}, "sites": [["Pb", "4c", 0, 0.2432, 0.25], ["Lu", "4a", 0, 0, 0], ["Cu", "4c", 0, 0.5311, 0.25], ["Se", "4c", 0, 0.922, 0.25], ["Se", "8f", 0, 0.362, 0.5622]], "relaxed_in": "r²SCAN", "starting_structure": "a calculated one from the Materials Project"}, "values": {"refractive_index_at_long_wavelengths": 3.21, "electronic_permittivity": 10.3, "refractive_index_at_589_nm": 4.16, "refractive_index_at_589_nm_by_polarisation": {"along a": 4.23, "along b": 4.2, "along c": 4.06}, "birefringence_at_long_wavelengths": 0.179, "birefringence_at_589_nm": 0.173, "abbe_number": null, "onset_of_direct_absorption_at_1_per_μm_eV": 1.89, "onset_above_band_gap_eV": 0.4, "onset_of_direct_absorption_at_10_per_μm_eV": 2.19, "direct_absorption_at_589_nm_per_μm": 5.9, "efficiency_of_an_ideal_solar_cell_0.5_μm_thick_by_direct_absorption_percent": 18.3}, "ground_state": {"method": "r²SCAN", "program": "dft", "energy_above_hull_meV_per_atom": 0, "magnetic_order": "none"}, "notes_on_the_results": {"notes": ["Every transition is moved up by 0.52 eV, which without the coupling would make the least direct gap 2.14 eV, as in HSE06. The coupling narrows r²SCAN's least direct gap by 0.26 eV, to 1.36 eV, which the shift makes 1.88 eV. It narrows r²SCAN's band gap by 0.35 eV, and the same change turns the 1.85 eV in HSE06 into 1.50 eV.", "Some polarisation reaches 1 per μm at 1.88 eV, and at 2.02 eV all of them do, a spread of 0.14 eV. By axis, it is first reached at 1.88 eV along a, 2.02 eV along b and 1.97 eV along c.", "Up to 9 eV, the mean ε₂, smoothed, has peaks of 10 at 2.6 eV and 15 at 4.5 eV.", "Light of 589 nm lies above the direct gap, so the index there is the real part of a complex one, which we haven't tested and which can change fast with the wavelength. The mean index rises by 0.1288 from 656 to 486 nm, for an Abbe number of 24.6, which doesn't count, since the crystal absorbs at or near those wavelengths.", "Sunlight (AM1.5G) offers 29.1 mA/cm² above the band gap of 1.50 eV, of which a film 500 nm thick on a mirror, with no reflection at its front, absorbs 16.8 by direct transitions. With only the radiative loss of a perfect absorber with that gap, a film's efficiency would be 18.3%. With so indirect a gap a real film also absorbs with a phonon's help, as silicon does, and could be far more efficient.", "Without the coupling, by the same functional and shift, absorption would reach 1 per μm at 2.21 eV, which is 0.36 eV above its band gap of 1.85 eV; the spread between polarisations would be 0.32 eV; the index at 589 nm would be 3.58; a film's efficiency would be 14.8%."]}, "run_times": {"this_property": ["r²SCAN single point, 2 runs (12 atoms): 12 s (48 k-points) and 22 s (144 k-points) on 4 vCPUs (AMD EPYC).", "HSE06 single point with band energies (12 atoms, 81 k-points, bands at 9 k-points): 61 s on 16 vCPUs (AMD EPYC).", "r²SCAN+SOC single point with band energies (12 atoms, 48 k-points, with a search for the band edges over many further k-points): 24 s on 16 vCPUs (AMD EPYC).", "r²SCAN+SOC single point with independent-particle optics (12 atoms, 192 k-points, 1,536-point k-mesh for the optics, 126 empty bands): 40 min on 32 vCPUs (AMD EPYC).", "r²SCAN single point with independent-particle optics (12 atoms, 192 k-points, 1,536-point k-mesh for the optics, 63 empty bands): 3.6 min on 16 vCPUs (AMD EPYC).", "r²SCAN single point with independent-particle optics (12 atoms, 81 k-points, 63 empty bands): 7.8 min on 4 vCPUs (AMD EPYC).", "Together these used 23 vCPU-hours."]}}